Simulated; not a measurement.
{"formula": "C5H16CrN2O4", "space_group": "P-1", "property": "effective masses", "method": {"name": "r²SCAN+rVV10 without spin–orbit coupling or phonons, as the bare bands' conductivity masses, averaged over each edge's carriers at 300 K", "program": "The DFT code and BoltzTraP2 26.3.1"}, "notes": ["A carrier's mass is the harmonic mean over directions.", "The distance to the next band is the least at one k-point, among the states within 0.1 eV of the edge.", "A density-of-states mass gives the effective density of states at 300 K, and can lie under the conductivity mass where a band isn't parabolic.", "Values are capped at 50 mₑ. A heavier mass is only rough, and the interpolation's noise can make it far too light.", "Coordinates of k are in the reciprocal axes of the conventional cell.", "The remaining notes are on the crystal's structure and ground state.", "In a crystal of molecules, the gap in r²SCAN+rVV10 was typically 35 to 45% narrower than by G₀W₀ in our tests."], "values": {"electron_mass_mₑ": 20, "electron_masses_by_direction_mₑ": {"at 10° from a": 9.8, "at 13° from [111]": 28, "at 12° from [01−1]": "over 50"}, "electron_density_of_states_mass_mₑ": 15, "effective_density_of_conduction_states_at_300_K_per_cm3": 1.4e+21, "conduction_bottom_at": "zone-boundary point k = (0.5, −0.5, 0)", "distance_to_the_next_conduction_band_eV": 0.0, "hole_mass_mₑ": 20, "hole_masses_by_direction_mₑ": {"at 24° from a": 15, "at 21° from [1−10]": 20, "at 19° from the normal to the ab plane": 31}, "hole_density_of_states_mass_mₑ": 17, "effective_density_of_valence_states_at_300_K_per_cm3": 1.7e+21, "valence_top_at": "near k = (−0.06, 0.07, 0.22)", "distance_to_the_next_valence_band_eV": 0.0}, "structure": {"cell": {"a": 5.617, "b": 9.031, "c": 9.488, "alpha": 110.02, "beta": 103.26, "gamma": 92.88}, "sites": [["N", "2i", 0.0421, 0.0476, 0.3391], ["N", "2i", 0.1214, 0.4944, 0.8384], ["H", "2i", 0.0093, 0.8519, 1.0027], ["H", "2i", 0.059, 0.0526, 0.661], ["H", "2i", 0.0663, 0.5211, 0.1687], ["H", "2i", 0.1271, 0.1169, 0.4548], ["H", "2i", 0.1174, 0.4026, 0.4888], ["H", "2i", 0.1594, 0.3878, 0.7641], ["H", "2i", 0.1777, 0.0061, 0.2825], ["H", "2i", 0.2172, 0.5116, 0.9519], ["H", "2i", 0.234, 0.3101, 0.0945], ["H", "2i", 0.2398, 0.9501, 0.8475], ["H", "2i", 0.25, 0.822, 0.6614], ["H", "2i", 0.2602, 0.1318, 0.1295], ["H", "2i", 0.2637, 0.49, 0.3833], ["H", "2i", 0.2949, 0.5925, 0.7103], ["H", "2i", 0.3412, 0.7135, 0.9079], ["H", "2i", 0.3568, 0.3168, 0.4125], ["Cr", "2i", 0.4541, 0.7691, 0.2755], ["C", "2i", 0.0055, 0.2736, 0.2397], ["C", "2i", 0.1295, 0.2119, 0.1067], ["C", "2i", 0.1277, 0.8648, 0.7366], ["C", "2i", 0.2039, 0.6347, 0.8038], ["C", "2i", 0.1966, 0.3772, 0.3896], ["O", "2i", 0.2384, 0.2117, 0.6576], ["O", "2i", 0.3256, 0.7996, 0.4162], ["O", "2i", 0.3569, 0.585, 0.1482], ["O", "2i", 0.3823, 0.8973, 0.1918]], "relaxed_in": "r²SCAN+rVV10", "starting_structure": "a measured one from the Crystallography Open Database"}, "ground_state": {"method": "r²SCAN+rVV10", "program": "dft", "energy_above_hull_meV_per_atom": 122, "magnetic_order": "none"}, "notes_on_the_results": {"notes": ["Electrons, whose edge lies at the zone-boundary point k = (0.5, −0.5, 0): 9.75 mₑ at 10° from a, 28.0 at 13° from [111] and 84 at 12° from [01−1], with a harmonic mean of 20.0. Their density-of-states mass, with all bands and valleys, is 14.9 mₑ. At the edge's own wavevector, the next band lies 0.07 eV higher. Among the states within 0.1 eV of the edge, that vertical distance falls to zero.", "The remaining notes are on the crystal's structure and ground state.", "Its volume ends 5% smaller than in the measured structure from which it began. The calculation leaves out thermal and zero-point expansion."], "on_the_method": {"known_error": "We have no test on crystals of molecules or on bands as narrow as its electrons' and holes', whose masses depend strongly on the functional, and whose real carriers often hop as small polarons."}}, "run_times": {"this_property": ["r²SCAN+rVV10 single point with band energies, 5 runs (56 atoms, 36 k-points): from 13 s (bands at 2 k-points) to 61 s (bands at 320 k-points) on 16 vCPUs (Intel Xeon), summing to 2.9 min.", "BoltzTraP2, band interpolation and Boltzmann transport (56 atoms, 10 bands, 333 irreducible k-points): 4 s on 4 vCPUs (Intel Xeon).", "Together these used 47 vCPU-minutes."]}}